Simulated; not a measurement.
{"formula": "TlScW2O8", "space_group": "C2/c", "property": "electric field gradients and quadrupole couplings", "method": {"name": "r²SCAN", "program": "dft", "known_error": "In our tests on 74 crystals, 83 quadrupole couplings of various elements lay typically 10% from the measured ones, and within 25% four times in five, though small ones can be far off."}, "notes": ["The gradients are for atoms at rest. Vzz is the tensor's principal value of largest size. A coupling is the size of eQVzz/h, for the isotope's tabulated quadrupole moment Q (Stone, IAEA, INDC(NDS)-0833, 2021). A site's number counts its element's sites in the structure's order.", "Spin–orbit coupling is left out, which can move the gradients at and beside Tl and W. In our tests it moved some heavy elements' by next to nothing, and Bi's in Bi₂Se₃ by over half.", "We haven't compared a gradient at Tl and W with measurement, so the known error doesn't cover it.", "The remaining notes are on the crystal's structure and ground state.", "The gap in r²SCAN is typically 20 to 30% too narrow, by our tests."], "structure": {"cell": {"a": 10.759, "b": 10.085, "c": 7.389, "beta": 130.86}, "sites": [["Tl", "4e", 0, 0.2035, 0.25], ["Sc", "4e", 0, 0.777, 0.25], ["W", "8f", 0.198, 0.4988, 0.7251], ["O", "8f", 0.0135, 0.3864, 0.9527], ["O", "8f", 0.137, 0.0982, 0.7062], ["O", "8f", 0.1887, 0.4272, 0.4393], ["O", "8f", 0.1989, 0.151, 0.1074]], "relaxed_in": "r²SCAN", "starting_structure": "a guess, made by putting other elements into another crystal's structure, and relaxing or resizing it with learned potentials"}, "values": {"sites": {"Tl": {"Vzz_1e21_V_per_m2": 1.54, "asymmetry": 0.39}, "Sc": {"Vzz_1e21_V_per_m2": 3.52, "asymmetry": 0.51, "Vzz_axis": "at 49° to its shortest bond (to O)", "isotope": "45Sc", "quadrupole_coupling_size_MHz": 18.7, "highest_NQR_line_MHz": 3.9}, "W": {"Vzz_1e21_V_per_m2": 22.0, "asymmetry": 0.75}, "O1": {"Vzz_1e21_V_per_m2": -2.57, "asymmetry": 0.04, "isotope": "17O", "quadrupole_coupling_size_MHz": 1.59, "highest_NQR_line_MHz": 0.476}, "O2": {"Vzz_1e21_V_per_m2": 1.31, "asymmetry": 0.62, "isotope": "17O", "quadrupole_coupling_size_MHz": 0.809, "highest_NQR_line_MHz": 0.228}, "O3": {"Vzz_1e21_V_per_m2": 2.9, "asymmetry": 0.35, "isotope": "17O", "quadrupole_coupling_size_MHz": 1.79, "highest_NQR_line_MHz": 0.526}, "O4": {"Vzz_1e21_V_per_m2": -3.12, "asymmetry": 0.74, "isotope": "17O", "quadrupole_coupling_size_MHz": 1.93, "highest_NQR_line_MHz": 0.533}}}, "ground_state": {"method": "r²SCAN", "program": "dft", "energy_above_hull_meV_per_atom": 0, "magnetic_order": "none"}, "run_times": {"this_property": ["r²SCAN single point with electric field gradients (24 atoms, 5×5×5 k-mesh): 8 s on 16 vCPUs (Intel Xeon)."]}}